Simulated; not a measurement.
{"formula": "YScO3", "space_group": "Pnma", "property": "point defect", "of": {"defect": "F on O's site", "site": ["O", "4c", 0.4433, 0.25, 0.6292]}, "method": {"name": "r²SCAN supercell at one k-point, searched from several starting structures in PBEsol, corrected for its size, and set against HSE06's band edges", "program": "VASP 6.6.1, with our DFT code for the band edges and the permittivity, and pydefect 0.10.1 for the correction", "known_error": "Twenty donors' levels were 0.15 eV from measured ones on average, but the seven deeper than 0.1 eV were 0.4 off and the worst 1.4; formation energies were 0.5 eV off for Schottky and Frenkel pairs, nearly all in halides, and a like calculation of neutral oxygen vacancies was 0.8 eV off."}, "notes": ["The remaining notes are on the crystal's structure and ground state.", "The gap in r²SCAN is typically 20 to 30% too narrow, by our tests."], "caution": "Some of these results are doubtful; see the notes after them.", "values": {"host_band_gap_eV": 6.33, "stable_charges": [1, 0], "further_charges_may_be_stable": true, "transition_levels": [{"charges": "+1/0", "above_valence_band_eV": 5.6, "below_conduction_band_eV": 0.73, "kind": "electron localised at the defect"}], "formation_energy_with_fermi_level_at_valence_band_top_eV": {"+1": -4.18, "0": 1.43}, "formation_energy_with_fermi_level_in_mid_gap_eV": -1.01, "growth_for_these_energies": {"favours_the_defect": "most", "chemical_potentials_from_elements_at_0_K_eV": {"F": -6.15, "O": -6.43}, "in_equilibrium_with": ["the phases into which the crystal would decompose, in its place", "elemental Sc", "solid Sc₂O₃ from the Materials Project", "solid YOF from the Materials Project"]}, "unpaired_electrons": {"+1": 0, "0": 1}, "capture_of_a_carrier": {"charge_before": 0, "captures": "hole", "zero_phonon_line_eV": 5.6, "relaxation_energy_eV": 0.95, "mean_phonon_energy_meV": 70, "huang_rhys_factor": 13.5, "classical_barrier_to_nonradiative_capture_eV": 5.72, "emission_peak_if_radiative_eV": 4.66, "emission_width_at_300_K_eV": 0.65}}, "structure": {"cell": {"a": 5.712, "b": 7.911, "c": 5.421}, "sites": [["Y", "4c", 0.0631, 0.25, 0.4803], ["Sc", "4a", 0, 0, 0], ["O", "4c", 0.4433, 0.25, 0.6292], ["O", "8d", 0.1939, 0.5677, 0.691]], "relaxed_in": "r²SCAN", "starting_structure": "a calculated one from the Materials Project"}, "ground_state": {"method": "r²SCAN", "program": "our DFT code", "energy_above_hull_meV_per_atom": 15, "magnetic_order": "none"}, "notes_on_the_results": {"notes": ["Charges from +1 to −3 were calculated, in a supercell of 80 atoms whose images lie 10.8 Å apart. There, at one mean-value k-point, away from Γ, VASP relaxed 20 defect structures with PBEsol, and then, with r²SCAN, the best at each charge that the defect held. A relaxation stops, often at its first step in the second functional, once it is predicted to gain under 4 meV more in the first or 8 meV in the second, and that gain is counted. One that runs out of steps may have up to 50 meV left. The size correction (after Kumagai and Oba) uses a static permittivity of 21 to 34 by axis. Of two sites it is on the one that is lowest at a charge of +1, by 0.09 eV in PBEsol. Its other charges were started only there, and on another site its levels may differ.", "Aligned by the mean electrostatic potential, HSE06's valence-band top lies 0.71 eV below r²SCAN's, and its conduction-band bottom 0.54 eV above r²SCAN's, whose gap is 5.08 eV with the supercell's settings. Unless it is said below, a deep level stays put while those edges move, so its depth changes by that edge's shift.", "At the level (+1/0) the electron is localised on a single Sc (one with 1 F and 5 O neighbours). Its energy is taken from the orbital that it fills, in the distorted cell with that orbital empty, since r²SCAN would spread it out, and moves with the conduction-band bottom from r²SCAN to HSE06.", "At a charge of +1, it has 2 Sc at 2.28 Å and 2 Y at 2.32 to 2.41 Å, where O had 2 Sc at 2.12 Å and 2 Y at 2.22 to 2.32 Å. At a charge of −3, it has 2 Y at 2.16 to 2.21 Å, 2 Sc at 2.31 to 2.40 Å and 2 O at 2.49 to 2.61 Å, where O had 2 Sc at 2.12 Å and 2 Y at 2.22 to 2.32 Å, and lies 0.9 Å off the site. At a charge of 0 the defect has the localised electron. 72% of its orbital is on one Sc. The Sc's 5 bonds to O, of 2.02 to 2.09 Å, lengthen by between 0.04 and 0.15 Å, and its bond to F, of 2.28 Å, hardly changes.", "At a charge of −1 it or the atoms near it can rearrange, but the best such structure that was found misses being stable by 0.09 eV where it comes nearest: it has 2 Y at 2.13 to 2.43 Å and 2 Sc at 2.30 Å, where O had 2 Sc at 2.12 Å and 2 Y at 2.22 to 2.32 Å, and lies 0.5 Å off the site.", "These energies put the crystal 15 meV per atom above its competing phases of other formulas, which is within the functional's error, so it is taken as level with them, which narrows the chemical potentials' range or fixes them.", "At a charge of 0 the defect can capture a hole from the valence-band top, which frees 5.60 eV. The atoms then move, by 1.8 amu^½ Å in mass-weighted distance, and give 0.95 eV to phonons, so the emission peaks at 4.66 eV. Of that relaxation, 0.34 eV is the correction for the cell's size, mostly for the ions' polarisation beyond it. The motion and its forces are only those within the cell. By the forces that set off that motion, the phonons' mean energy is 70 meV, and so the Huang–Rhys factor is 14. That makes the band 0.61 eV wide at half its height in the cold, and 0.65 eV at 300 K. The two states' parabolas cross 5.7 eV up, which is the classical barrier to capture without light. Any error in HSE06's gap passes into these energies. Stiff modes rule the phonons' mean energy, so the Huang–Rhys factor is a lower bound. The hole is taken from its band's edge, though by this method it first traps itself in this crystal, by 0.47 eV, which would lower the zero-phonon line by as much. In our tests in GaN, this method's emission peaks were 0.15 to 0.9 eV too low.", "A charge more negative than −1 would be unusual for this defect, and isn't counted. Its last electrons may be trapped on the host's atoms beside it. By this method an electron also traps itself in the perfect crystal, by 0.47 eV, so no more than the rest of its depth binds it to the defect. Whether a charge more negative than 0 is stable isn't known, since that turns on an energy that this method can't give.", "These numbers aren't settled, and are only for information. With the Fermi level at the valence-band top, the formation energy came out at 7.23 eV at a charge of −1, 12.90 eV at −2 and 18.58 eV at −3. Counted from the valence-band top, the runs put the level (0/−3) at 5.72 eV.", "F₂ and O₂ are taken as no richer than at 1000 K and 1 bar, and all else is at 0 K. With the Fermi level less than 4.18 eV above the valence-band top its energy is below zero, so it would form until it had pushed the Fermi level back.", "Only the nearest neighbours are listed, so longer bonds may be left out. HSE06 often makes so wide a gap too narrow, by a few tenths of an eV or, in the widest, by over 2 eV, so levels may lie further from one edge or both than is given, and one just inside the true gap may be missed. The edges' error also passes into the formation energies of charged states, and of those with a shallow or localised carrier."]}, "run_times": {"this_property": ["Our DFT code, r²SCAN single point (20 atoms, 36 k-points): 6 s on 4 vCPUs (AMD EPYC).", "Our DFT code, HSE06 single point with band energies (20 atoms, 24 k-points, bands at 1 k-point): 37 s on 16 vCPUs (AMD EPYC).", "Our DFT code, r²SCAN single point with band energies (20 atoms, 90 k-points, bands at 4 k-points): 14 s on 4 vCPUs (AMD EPYC).", "Our DFT code, r²SCAN DFPT Γ-point phonons, permittivity and Born charges with their ground state (20 atoms, 36 k-points, further k-points of its own for the field's response): 38 s on 16 vCPUs (AMD EPYC).", "pydefect, finite-size charge corrections, 27 runs: 2 to 3 s each on 4 vCPUs, summing to 60 s.", "Its runs, timed or not, include those on the perfect crystal, and any on an element, but not those behind its hull of competing phases."]}}